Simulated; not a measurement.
{"formula": "MnBr2", "space_group": "P-3m1", "property": "one free layer's structure and bands, and the energy to peel it off the crystal", "method": {"name": "r²SCAN+U+rVV10 (U = 1.7 eV on Mn), with HSE06 for the gap that is marked so", "program": "dft", "known_error": "Layers with moments or a Hubbard U are all but untested against measurement, and in our tests of r²SCAN+rVV10 on others its exfoliation energies lay within the wide scatter of measurements for three crystals and 35% under the one measurement for a fourth, the gaps of 11 monolayers were on average a fifth narrower than tunnelling spectra give on a substrate (which itself narrows them), and the ionisation energies of three dichalcogenides were within 0.15 eV of the usual values on a substrate, so that with the narrow gaps their affinities came out 0.4 to 0.6 eV too large, while wide-gap BN's ionisation energy was 1.5 eV too small. Those tests were all without HSE06."}, "notes": ["The layer's gap and levels depend on the Hubbard U, and on the program: in our tests on three such layers, two programs' gaps differed by 0.03 to 0.5 eV.", "The layer's values leave out spin–orbit coupling.", "The free layer keeps the order of spins that it has within the crystal, though the crystal as a whole is antiferromagnetic, and no other was tried.", "The shortest contact between the crystal's layers is Br–Br.", "The layer was relaxed with about 14 Å of vacuum between its images, keeping its symmetry, and wasn't tested for distortions or unstable vibrations. Its cell is converged to about 0.3% by its stress, with any steps made between relaxations in fixed cells.", "The space group and the ground state are the bulk crystal's, as are the sizes of the errors in the later notes, though their warnings about the method hold for the layer too.", "The remaining notes are on the crystal's structure and ground state.", "In our tests on five chlorides and bromides, the gap in r²SCAN with a U was up to 1.5 eV too narrow.", "r²SCAN+U+rVV10 can choose the wrong magnetic order, or give one to a crystal that really has none."], "caution": "Some of these results are doubtful; see the notes after them.", "values": {"exfoliation_energy_meV_per_Å2": 12.7, "exfoliation_energy_meV_per_atom": 55, "layer_band_gap_eV": 3.52, "layer_gap_is_direct": false, "layer_least_direct_gap_within_one_spin_eV": 4.27, "layer_valence_top_at": "Γ", "layer_conduction_bottom_at": "M", "layer_band_gap_hse06_eV": 4.12, "layer_ionisation_energy_eV": 6.85, "layer_electron_affinity_eV": 3.33, "layer_magnetic_order": "ferromagnetic", "layer_net_moment_μB_per_formula_unit": 5.0, "layer_thickness_between_outermost_nuclei_Å": 3.04, "layer_strain_when_freed_percent": 0.0, "layer_spacing_in_the_crystal_Å": 6.24, "shortest_contact_between_layers_Å": 3.91}, "structure": {"free_layer": {"layer_group_in_its_standard_setting": "p-3m1", "cell": {"a": 3.861, "b": 3.861, "gamma": 120.0}, "columns": ["element", "x", "y", "height_Å", "moment_within_its_sphere_μB"], "atoms": [["Mn", 0.0, 0.0, 0.0, 4.57], ["Br", 0.3333, 0.6667, -1.52, 0.07], ["Br", 0.6667, 0.3333, 1.52, 0.07]], "relaxed_in": "r²SCAN+U+rVV10 (U = 1.7 eV on Mn)"}, "bulk_crystal": {"cell": {"a": 3.861, "c": 6.243}, "sites": [["Mn", "1a", 0, 0, 0], ["Br", "2d", "1/3", "2/3", 0.243]], "relaxed_in": "r²SCAN+U+rVV10 (U = 1.7 eV on Mn)", "starting_structure": "a calculated one from the Materials Project"}}, "ground_state": {"method": "r²SCAN+U+rVV10", "program": "dft", "energy_above_hull_meV_per_atom": 0, "magnetic_order": "antiferromagnetic"}, "notes_on_the_results": {"notes": ["The edges of the layer's gap belong to opposite spins.", "Where the edges lie is less sure than the gap, since other valleys may come close.", "In HSE06, by the DFT code, at the same positions and without spin–orbit coupling, the layer's gap is 4.12 eV. The crystal's gap in HSE06 is 4.11 eV."]}, "run_times": {"this_property": ["r²SCAN+U+rVV10 single point, 6 runs (spin-polarised): from 6 s (3 atoms, 36 k-points, cell with vacuum) to 24 s (6 atoms, 108 k-points) on 4 vCPUs (AMD EPYC), summing to 69 s.", "r²SCAN+U+rVV10 relaxation in a fixed cell (3 atoms, 36 k-points, spin-polarised, cell with vacuum, 3 steps): 11 s on 4 vCPUs (AMD EPYC).", "r²SCAN+U+rVV10 single point with band energies, 2 runs (3 atoms, 36 k-points, spin-polarised, cell with vacuum): 9 s (bands at 19 k-points) and 13 s (bands at 55 k-points) on 4 vCPUs (AMD EPYC).", "HSE06 single point with band energies, 2 runs (36 k-points, bands at 4 k-points, spin-polarised): 14 s (6 atoms) and 15 s (3 atoms, cell with vacuum) on 16 vCPUs (AMD EPYC).", "Together these used 15 vCPU-minutes."]}}